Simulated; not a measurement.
{"series": "A free film of β (C2/m) Ga2O3 with (-201) faces, 6 layers of cations thick, in a 2×1 cell, at its crystal's own lattice, with n × (NH3 taken up) on each face of the cell", "what_changes": "the number n", "about": "These values are gathered from the members' own records, and the series may have further members that aren't given here. A pair of members is compared in the methods that have both. The methods disagree on it if two put it in opposite orders, each by more than any stated margin, and it's otherwise too close to tell if one is within that margin. Signs are counted likewise. A percentage is null where the mean size is within the margin. Agreement between methods doesn't show that they're right.", "quantities": [{"quantity": "the mean surface energy of its two faces, against free NH3 at 0 K, in J/m²", "methods_and_checks": ["Single points, in VASP unless another code is named, on r²SCAN+rVV10 structures that the learned potential PET-MAD searched, at 0 K with static nuclei. One-shot HSE06 is HSE06's energy and levels on r²SCAN+rVV10's orbitals, without self-consistency. r²SCAN+rVV10's adsorption energies of water, with no vibrations, against 10 heats measured on oxides' powders: 39% off on average (our mark is 25%), and 10 are too large in size; the changes between them are 59% off (mark 50%), and 26 of 33 go the right way. This missed our marks. r²SCAN+rVV10's adsorption energies of water and ammonia, with no vibrations, against 6 from thermal desorption off single faces of TiO2 and MgO: 24% off on average (our mark is 25%), and 5 are too large in size; the changes between them are 40% off (mark 50%), and 6 of 6 go the right way. This met our marks. r²SCAN+rVV10's surface energies with water, against 7 measured on powders: 62% off on average (our mark is 25%), and 0 are too large in size; the changes between them are 92% off (mark 50%), and 13 of 17 go the right way. This missed our marks. A search with twice the effort, from another seed, found a lower form, by over 0.02 J/m², in 3 of 34 films with an ending or moved ions that keep their phase. The largest gain was 0.09 J/m², or 8% of their mean surface energy. The records give the forms so found, but a film with no such start may have missed as much."], "members": [{"member": "n = 1", "r²SCAN+rVV10": 0.807, "r²SCAN": 0.628, "PBEsol": 0.524, "LDA": 0.602, "one-shot HSE06": 0.518}, {"member": "n = 2", "r²SCAN+rVV10": 0.347, "r²SCAN": 0.225, "PBEsol": 0.119, "LDA": 0.056, "one-shot HSE06": 0.172}], "agreement": {"margin": 0.02, "all methods": {"on_each_member's_sign": {"agree": 2, "disagree": 0}, "on_each_pair's_order": {"agree": 1, "disagree": 0}}, "r²SCAN against r²SCAN+rVV10": {"on_each_member's_sign": {"agree": 2, "disagree": 0}, "on_each_pair's_order": {"agree": 1, "disagree": 0}, "mean_difference": -0.151, "mean_absolute_difference_as_percent_of_the_mean_size": 26.1, "mean_absolute_difference_in_changes_between_members_as_percent_of_their_mean_size": 12.4}, "PBEsol against r²SCAN+rVV10": {"on_each_member's_sign": {"agree": 2, "disagree": 0}, "on_each_pair's_order": {"agree": 1, "disagree": 0}, "mean_difference": -0.256, "mean_absolute_difference_as_percent_of_the_mean_size": 44.3, "mean_absolute_difference_in_changes_between_members_as_percent_of_their_mean_size": 12.0}, "LDA against r²SCAN+rVV10": {"on_each_member's_sign": {"agree": 2, "disagree": 0}, "on_each_pair's_order": {"agree": 1, "disagree": 0}, "mean_difference": -0.248, "mean_absolute_difference_as_percent_of_the_mean_size": 43.0, "mean_absolute_difference_in_changes_between_members_as_percent_of_their_mean_size": 18.7}, "one-shot HSE06 against r²SCAN+rVV10": {"on_each_member's_sign": {"agree": 2, "disagree": 0}, "on_each_pair's_order": {"agree": 1, "disagree": 0}, "mean_difference": -0.232, "mean_absolute_difference_as_percent_of_the_mean_size": 40.2, "mean_absolute_difference_in_changes_between_members_as_percent_of_their_mean_size": 24.8}}}, {"quantity": "the film's energy over the compound's usual crystal, against free NH3 at 0 K, in meV per cation", "methods_and_checks": ["Single points, in VASP unless another code is named, on r²SCAN+rVV10 structures that the learned potential PET-MAD searched, at 0 K with static nuclei. One-shot HSE06 is HSE06's energy and levels on r²SCAN+rVV10's orbitals, without self-consistency. r²SCAN+rVV10's adsorption energies of water, with no vibrations, against 10 heats measured on oxides' powders: 39% off on average (our mark is 25%), and 10 are too large in size; the changes between them are 59% off (mark 50%), and 26 of 33 go the right way. This missed our marks. r²SCAN+rVV10's adsorption energies of water and ammonia, with no vibrations, against 6 from thermal desorption off single faces of TiO2 and MgO: 24% off on average (our mark is 25%), and 5 are too large in size; the changes between them are 40% off (mark 50%), and 6 of 6 go the right way. This met our marks. r²SCAN+rVV10's surface energies with water, against 7 measured on powders: 62% off on average (our mark is 25%), and 0 are too large in size; the changes between them are 92% off (mark 50%), and 13 of 17 go the right way. This missed our marks. A search with twice the effort, from another seed, found a lower form, by over 0.02 J/m², in 3 of 34 films with an ending or moved ions that keep their phase. The largest gain was 0.09 J/m², or 8% of their mean surface energy. The records give the forms so found, but a film with no such start may have missed as much."], "members": [{"member": "n = 1", "r²SCAN+rVV10": 188.2, "r²SCAN": 146.4, "PBEsol": 122.2, "LDA": 140.4, "one-shot HSE06": 120.7}, {"member": "n = 2", "r²SCAN+rVV10": 80.8, "r²SCAN": 52.6, "PBEsol": 27.7, "LDA": 13.1, "one-shot HSE06": 40.1}], "agreement": {"margin": 3.0, "all methods": {"on_each_member's_sign": {"agree": 2, "disagree": 0}, "on_each_pair's_order": {"agree": 1, "disagree": 0}}, "r²SCAN against r²SCAN+rVV10": {"on_each_member's_sign": {"agree": 2, "disagree": 0}, "on_each_pair's_order": {"agree": 1, "disagree": 0}, "mean_difference": -35.0, "mean_absolute_difference_as_percent_of_the_mean_size": 26.0, "mean_absolute_difference_in_changes_between_members_as_percent_of_their_mean_size": 12.7}, "PBEsol against r²SCAN+rVV10": {"on_each_member's_sign": {"agree": 2, "disagree": 0}, "on_each_pair's_order": {"agree": 1, "disagree": 0}, "mean_difference": -59.5, "mean_absolute_difference_as_percent_of_the_mean_size": 44.3, "mean_absolute_difference_in_changes_between_members_as_percent_of_their_mean_size": 12.0}, "LDA against r²SCAN+rVV10": {"on_each_member's_sign": {"agree": 2, "disagree": 0}, "on_each_pair's_order": {"agree": 1, "disagree": 0}, "mean_difference": -57.7, "mean_absolute_difference_as_percent_of_the_mean_size": 42.9, "mean_absolute_difference_in_changes_between_members_as_percent_of_their_mean_size": 18.5}, "one-shot HSE06 against r²SCAN+rVV10": {"on_each_member's_sign": {"agree": 2, "disagree": 0}, "on_each_pair's_order": {"agree": 1, "disagree": 0}, "mean_difference": -54.1, "mean_absolute_difference_as_percent_of_the_mean_size": 40.2, "mean_absolute_difference_in_changes_between_members_as_percent_of_their_mean_size": 25.0}}}, {"quantity": "the film's gap, in eV", "methods_and_checks": ["Single points, in VASP unless another code is named, on r²SCAN+rVV10 structures that the learned potential PET-MAD searched, at 0 K with static nuclei. One-shot HSE06 is HSE06's energy and levels on r²SCAN+rVV10's orbitals, without self-consistency. The crystals' ionisation energies in HSE06, one-shot or self-consistent, against 9 from photoemission on oxides and GaN: 7% off on average (our mark is 10%), and 3 are too large in size; the changes between them are 71% off (mark 50%), and 24 of 27 go the right way. This missed our marks. A search with twice the effort, from another seed, found a lower form, by over 0.02 J/m², in 3 of 34 films with an ending or moved ions that keep their phase. The largest gain was 0.09 J/m², or 8% of their mean surface energy. The records give the forms so found, but a film with no such start may have missed as much. With hydrogen on the faces, the levels depend on which of several nearly tied arrangements is lowest. In 33 of our first 94 watered films with several forms, those within 0.1 eV of each other differed by over 0.5 eV in the vacuum's step, and by up to 1.9 eV, or 30% of an ionisation energy. One-shot gaps are wider than self-consistent ones by 10% in TiO2, 32% in CeO2, and within 5% of them in our other compounds that had both."], "members": [{"member": "n = 1", "r²SCAN+rVV10": 3.04, "one-shot HSE06": 4.19}, {"member": "n = 2", "r²SCAN+rVV10": 3.09, "one-shot HSE06": 4.2}], "agreement": {"margin": 0.05, "one-shot HSE06 against r²SCAN+rVV10": {"on_each_member's_sign": {"agree": 2, "disagree": 0}, "on_each_pair's_order": {"agree": 0, "disagree": 0, "too_close_to_tell": 1}, "mean_difference": 1.13, "mean_absolute_difference_as_percent_of_the_mean_size": 36.9, "mean_absolute_difference_in_changes_between_members_as_percent_of_their_mean_size": null}}}, {"quantity": "the crystal's ionisation energy through the film's faces, as their mean, in eV", "methods_and_checks": ["Single points, in VASP unless another code is named, on r²SCAN+rVV10 structures that the learned potential PET-MAD searched, at 0 K with static nuclei. One-shot HSE06 is HSE06's energy and levels on r²SCAN+rVV10's orbitals, without self-consistency. The crystals' ionisation energies in HSE06, one-shot or self-consistent, against 9 from photoemission on oxides and GaN: 7% off on average (our mark is 10%), and 3 are too large in size; the changes between them are 71% off (mark 50%), and 24 of 27 go the right way. This missed our marks. A search with twice the effort, from another seed, found a lower form, by over 0.02 J/m², in 3 of 34 films with an ending or moved ions that keep their phase. The largest gain was 0.09 J/m², or 8% of their mean surface energy. The records give the forms so found, but a film with no such start may have missed as much. With hydrogen on the faces, the levels depend on which of several nearly tied arrangements is lowest. In 33 of our first 94 watered films with several forms, those within 0.1 eV of each other differed by over 0.5 eV in the vacuum's step, and by up to 1.9 eV, or 30% of an ionisation energy. One-shot gaps are wider than self-consistent ones by 10% in TiO2, 32% in CeO2, and within 5% of them in our other compounds that had both."], "members": [{"member": "n = 1", "r²SCAN+rVV10": 5.39, "one-shot HSE06": 6.24}, {"member": "n = 2", "r²SCAN+rVV10": 4.61, "one-shot HSE06": 5.46}], "agreement": {"margin": 0.05, "one-shot HSE06 against r²SCAN+rVV10": {"on_each_member's_sign": {"agree": 2, "disagree": 0}, "on_each_pair's_order": {"agree": 1, "disagree": 0}, "mean_difference": 0.85, "mean_absolute_difference_as_percent_of_the_mean_size": 17.0, "mean_absolute_difference_in_changes_between_members_as_percent_of_their_mean_size": 0.0}}}, {"quantity": "the energy of the change from the bare film, against free NH3 at 0 K, in eV for each (NH3 taken up)", "methods_and_checks": ["Single points, in VASP unless another code is named, on r²SCAN+rVV10 structures that the learned potential PET-MAD searched, at 0 K with static nuclei. One-shot HSE06 is HSE06's energy and levels on r²SCAN+rVV10's orbitals, without self-consistency. r²SCAN+rVV10's adsorption energies of water, with no vibrations, against 10 heats measured on oxides' powders: 39% off on average (our mark is 25%), and 10 are too large in size; the changes between them are 59% off (mark 50%), and 26 of 33 go the right way. This missed our marks. r²SCAN+rVV10's adsorption energies of water and ammonia, with no vibrations, against 6 from thermal desorption off single faces of TiO2 and MgO: 24% off on average (our mark is 25%), and 5 are too large in size; the changes between them are 40% off (mark 50%), and 6 of 6 go the right way. This met our marks. r²SCAN+rVV10's surface energies with water, against 7 measured on powders: 62% off on average (our mark is 25%), and 0 are too large in size; the changes between them are 92% off (mark 50%), and 13 of 17 go the right way. This missed our marks. A search with twice the effort, from another seed, found a lower form, by over 0.02 J/m², in 3 of 34 films with an ending or moved ions that keep their phase. The largest gain was 0.09 J/m², or 8% of their mean surface energy. The records give the forms so found, but a film with no such start may have missed as much."], "members": [{"member": "n = 1", "r²SCAN+rVV10": -1.355, "r²SCAN": -1.266, "PBEsol": -1.093, "LDA": -1.323, "one-shot HSE06": -1.199}, {"member": "n = 2", "r²SCAN+rVV10": -1.322, "r²SCAN": -1.196, "PBEsol": -1.114, "LDA": -1.426, "one-shot HSE06": -1.084}], "agreement": {"margin": 0.03, "all methods": {"on_each_member's_sign": {"agree": 2, "disagree": 0}, "on_each_pair's_order": {"agree": 0, "disagree": 1}}, "r²SCAN against r²SCAN+rVV10": {"on_each_member's_sign": {"agree": 2, "disagree": 0}, "on_each_pair's_order": {"agree": 1, "disagree": 0}, "mean_difference": 0.108, "mean_absolute_difference_as_percent_of_the_mean_size": 8.0, "mean_absolute_difference_in_changes_between_members_as_percent_of_their_mean_size": 112.1}, "PBEsol against r²SCAN+rVV10": {"on_each_member's_sign": {"agree": 2, "disagree": 0}, "on_each_pair's_order": {"agree": 0, "disagree": 0, "too_close_to_tell": 1}, "mean_difference": 0.235, "mean_absolute_difference_as_percent_of_the_mean_size": 17.6, "mean_absolute_difference_in_changes_between_members_as_percent_of_their_mean_size": 163.6}, "LDA against r²SCAN+rVV10": {"on_each_member's_sign": {"agree": 2, "disagree": 0}, "on_each_pair's_order": {"agree": 0, "disagree": 1}, "mean_difference": -0.036, "mean_absolute_difference_as_percent_of_the_mean_size": 5.1, "mean_absolute_difference_in_changes_between_members_as_percent_of_their_mean_size": 412.1}, "one-shot HSE06 against r²SCAN+rVV10": {"on_each_member's_sign": {"agree": 2, "disagree": 0}, "on_each_pair's_order": {"agree": 1, "disagree": 0}, "mean_difference": 0.197, "mean_absolute_difference_as_percent_of_the_mean_size": 14.7, "mean_absolute_difference_in_changes_between_members_as_percent_of_their_mean_size": 248.5}}}, {"quantity": "the mean surface stress, in N/m", "methods_and_checks": ["Single points, in VASP unless another code is named, on r²SCAN+rVV10 structures that the learned potential PET-MAD searched, at 0 K with static nuclei. One-shot HSE06 is HSE06's energy and levels on r²SCAN+rVV10's orbitals, without self-consistency. It hasn't been checked against measurements. A search with twice the effort, from another seed, found a lower form, by over 0.02 J/m², in 3 of 34 films with an ending or moved ions that keep their phase. The largest gain was 0.09 J/m², or 8% of their mean surface energy. The records give the forms so found, but a film with no such start may have missed as much."], "members": [{"member": "n = 1", "r²SCAN+rVV10": 0.32}, {"member": "n = 2", "r²SCAN+rVV10": -0.84}]}]}